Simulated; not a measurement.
{"formula": "Pb5ZnGa6S15", "space_group": "Ama2", "property": "relaxed structure and formation energy", "method": {"name": "r²SCAN", "program": "dft", "known_error": "On compounds other than oxides and halides in our tests, it missed measured formation enthalpies by 0.06 eV per atom and volumes by 1.6% on average. Its competing phases and elements may have used any of our builds. Put on one zero, their energies agreed within 0.13 meV per atom in nine of ten, but about one magnetic run in fifty ended in another state."}, "notes": ["The values with spin–orbit coupling rest on a further run, with no atom moved. All the others leave it out. In our tests on four compounds of Pb, formation energies lay 0.12 eV per atom below measured enthalpies on average without the coupling, and 0.03 below with it.", "The hull is built from a list of measured and predicted phases of these elements, in the same method. Most of those were relaxed by a learned potential and then loosely by DFT, which in a few left the potential's cell as it was.", "Without spin–orbit coupling, which lowers free atoms of Tl, Pb, Bi and Po, the cohesive energy is too high.", "A label such as Pb1 counts that element's sites, in the structure's order.", "The formation energy is relative to fcc Pb, hcp Zn, α-Ga and orthorhombic S₈.", "Our list of phases has no other structure of this formula, so none was compared.", "The gap in r²SCAN is typically 20 to 30% too narrow, by our tests.", "With spin–orbit coupling a gap in r²SCAN is usually too narrow, so it needn't be nearer the real one than the gap without."], "caution": "Some of these results are doubtful; see the notes after them.", "structure": {"cell": {"a": 22.321, "b": 18.152, "c": 6.303}, "sites": [["Pb", "4b", 0.25, 0.1539, 0], ["Pb", "8c", 0.1073, 0.1464, 0.448], ["Pb", "8c", 0.1116, 0.3648, 0.8377], ["Zn", "4a", 0, 0, 0.8696], ["Ga", "4b", 0.25, 0.3101, 0.4518], ["Ga", "4b", 0.25, 0.4714, 0.7926], ["Ga", "8c", 0.028, 0.1959, 0.9314], ["Ga", "8c", 0.1631, 0.4711, 0.3164], ["S", "4b", 0.25, 0.0126, 0.6418], ["S", "4b", 0.25, 0.1867, 0.4232], ["S", "4b", 0.25, 0.347, 0.8062], ["S", "8c", 0.0007, 0.4025, 0.6118], ["S", "8c", 0.0096, 0.3074, 0.0896], ["S", "8c", 0.0824, 0.0083, 0.6314], ["S", "8c", 0.1272, 0.2073, 0.8523], ["S", "8c", 0.1584, 0.3478, 0.3328], ["S", "8c", 0.1691, 0.026, 0.1407]], "relaxed_in": "r²SCAN", "before_relaxation": {"source": "a measured one from the Crystallography Open Database", "space_group": "Ama2", "cell": {"a": 22.232, "b": 17.933, "c": 6.225}, "sites": [["Pb", "4b", 0.25, 0.1453, 0], ["Pb", "8c", 0.1129, 0.1498, 0.4502], ["Pb", "8c", 0.1185, 0.3596, 0.8577], ["Zn", "4a", 0, 0, 0.8758], ["Ga", "4b", 0.25, 0.3041, 0.4677], ["Ga", "4b", 0.25, 0.4699, 0.8173], ["Ga", "8c", 0.0273, 0.195, 0.9321], ["Ga", "8c", 0.1619, 0.4677, 0.3422], ["S", "4b", 0.25, 0.0069, 0.6717], ["S", "4b", 0.25, 0.1793, 0.4396], ["S", "4b", 0.25, 0.3406, 0.8263], ["S", "8c", 0.0028, 0.4046, 0.6171], ["S", "8c", 0.0079, 0.3077, 0.088], ["S", "8c", 0.0812, 0.0065, 0.6446], ["S", "8c", 0.1285, 0.2022, 0.8698], ["S", "8c", 0.1574, 0.3408, 0.3498], ["S", "8c", 0.1666, 0.0208, 0.1713]]}}, "values": {"formation_energy_eV_per_atom": -0.796, "energy_above_hull_meV_per_atom": 11, "cohesive_energy_eV_per_atom": 3.64, "band_gap_eV": 2.69, "gap_is_direct": true, "least_direct_gap_eV": 2.69, "density_g_per_cm3": 5.2, "volume_Å3_per_atom": 23.65, "magnetic_order": "none", "formation_energy_with_spin_orbit_eV_per_atom": -0.749, "band_gap_with_spin_orbit_eV": 2.24, "least_direct_gap_with_spin_orbit_eV": 2.24, "dimensions_of_bonding": 3, "is_polar": true, "nearest_neighbours_Å": {"Ga–S": 2.21, "Zn–S": 2.34, "Pb–S": 2.73}, "neighbours": {"Pb1": "5 S (1 at 2.73, 2 at 3.05 and 2 at 3.07 Å) [1 more S at 3.42 Å]", "Pb2": "6 S (3 at 2.81 to 2.88 and 3 at 3.23 to 3.33 Å) [2 more S at 3.90 to 3.94 Å]", "Pb3": "8 S at 2.88 to 3.43 Å", "Zn": "4 S (2 at 2.34 and 2 at 2.38 Å) [ZnS₄ tetrahedron, angles 98 to 117°]", "Ga1, Ga2, Ga3 and Ga4": "4 S at 2.21 to 2.35 Å [GaS₄ tetrahedron, angles 99 to 127°]", "S1": "3 Ga (1 at 2.32 and 2 at 2.35 Å)", "S2": "1 Ga at 2.25 Å and 3 Pb (1 at 2.73 and 2 at 3.27 Å)", "S3 and S5": "2 Ga at 2.26 to 2.33 Å (105 to 117° apart) and 2 Pb at 2.88 to 3.11 Å", "S4 and S6": "1 Ga at 2.21 to 2.25 Å, 1 Zn at 2.34 to 2.38 Å (Ga–S–Zn 106°) and 2 Pb (1 at 2.82 to 2.94 and 1 at 3.26 to 3.33 Å)", "S7": "1 Ga at 2.28 Å and 3 Pb (1 at 2.81, 1 at 2.88 and 1 at 3.05 Å)", "S8": "2 Ga at 2.24 and 2.28 Å (106° apart) and 2 Pb at 3.30 and 3.36 Å", "S9": "2 Ga at 2.27 and 2.28 Å (104° apart) and 3 Pb (1 at 3.07, 1 at 3.23 and 1 at 3.43 Å)"}, "shortest_distances_of_other_pairs_Å": {"Ga–Ga": 3.57, "Zn–Ga": 3.63, "Pb–Ga": 3.64}, "lowest_mixture_of_other_formulas": [{"formula": "PbGa2S4", "space_group": "Fddd", "share_of_atoms": 0.778, "formation_energy_eV_per_atom": -0.817, "structure_is_from": "the Materials Project"}, {"formula": "PbS", "space_group": "Fm-3m", "share_of_atoms": 0.148, "formation_energy_eV_per_atom": -0.666, "structure_is_from": "the Materials Project"}, {"formula": "ZnS", "space_group": "F-43m", "share_of_atoms": 0.074, "formation_energy_eV_per_atom": -0.982, "structure_is_from": "the Materials Project"}], "energy_above_that_mixture_meV_per_atom": 11}, "measured": ["Measured at an unlisted temperature: a = 22.232 Å, b = 17.933 Å and c = 6.225 Å (Duan et al., Dalton Transactions, 2016; COD 7039820). The relaxed volume is 2.9% larger. In the measured cell, the relaxed fractional coordinates put every atom within 0.19 Å of its measured place.", "Measured: band gap 2.32 eV (orthorhombic).", "Measured: density 5.36 g/cm³ (orthorhombic, calculated from X-ray cell).", "Measured: volume 22.98 Å³/atom (293 K, diffraction)."], "notes_on_the_results": {"notes": ["DFT reaches this structure both by itself and after a learned potential has taken the relaxation's first steps. No distortion of lower symmetry was looked for, except any that an order of spins or orbitals brings, so the crystal may be unstable against one.", "Through its 5 S, Pb1 shares edges with 2 Pb and 1 Ga, and corners with 6 Pb (Pb–S–Pb 107 to 166°) and 5 Ga. Through its 6 S, Pb2 shares edges with 3 Pb and 1 Ga, and corners with 3 Pb (Pb–S–Pb 107 to 154°), 2 Zn and 6 Ga. Through its 8 S, Pb3 shares edges with 2 Pb and 5 Ga, and corners with 6 Pb, 2 Zn and 3 Ga. Through its 4 S, Zn shares corners with 8 Pb and 4 Ga. Through its 4 S, each Ga shares edges with 2 to 3 Pb, and corners with 2 to 5 Pb, 0 to 1 Zn and 2 to 5 Ga (Ga–S–Ga 104 to 117°).", "The relaxed crystal is itself among the listed phases, and the Materials Project or the COD lists a sample in its space group.", "No moments survive from a start with parallel spins.", "The band gap is direct, at a point near k = (0, 0, 0.5). The valence bands are as high at the zone-boundary point k = (0, 0.5, 0.5), to within 0.01 eV. Here k is in the reciprocal axes of the conventional cell.", "Its band edges weren't searched for again with spin–orbit coupling, so its gap with that may be too wide."]}, "run_times": {"relaxation_and_ground_state": ["The learned potential PET-MAD, first guess at the structure, which DFT may not use (54 atoms): 18 s on 4 vCPUs (AMD EPYC).", "r²SCAN single point, 4 runs (54 atoms): from 11 s (12 k-points) to 41 s (12 k-points, spin-polarised) on 16 vCPUs (AMD EPYC), summing to 1.9 min.", "r²SCAN relaxation, 2 runs (54 atoms, 12 k-points, 6 steps): 32 to 33 s each on 16 vCPUs (Intel Xeon).", "r²SCAN single point with band energies, 3 runs (54 atoms, 12 k-points): from 24 s (bands at 6 k-points) to 70 s (bands at 34 k-points) on 16 vCPUs (AMD EPYC), summing to 2.3 min.", "r²SCAN+SOC single point with band energies (54 atoms, 12 k-points, bands at 10 k-points): 2.0 min on 16 vCPUs (AMD EPYC).", "Together these used 2.0 vCPU-hours."]}}